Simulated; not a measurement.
{"material": "amorphous Al₆₈Si₃₂ oxide", "nominal_atomic_percent": {"Al": 25.56, "O": 62.41, "Si": 12.03}, "how_its_cells_were_made": "The learned potential PET-MAD-S 1.6 cooled 6 melts of about 100 atoms (starting temperature 3700 to 4400 K) at 81 to 96 K/ps, with its pressure corrected to DFT's, to 45% of their starting temperature, and then to 300 K in a few ps. VASP, in r²SCAN+rVV10 without spin, then relaxed each glass's atoms and volume at 0 K. Springs kept the hot anions from pairing. So fast a quench leaves more disorder than a real glass has, and the composition may really crystallise or unmix.", "cell": "Number 2 of 6. One cell's values scatter about the glass's.", "atoms_in_the_cell": {"Al": 26, "O": 63, "Si": 12}, "structure": {"method": "A learned potential's quench, last relaxed in r²SCAN+rVV10 by our DFT code.", "cubic_cell_side_angstrom": 10.613, "positions_angstrom": {"Al": [[1.97, 0.21, 2.35], [0.17, 8.0, 3.21], [9.92, 10.49, 2.83], [1.09, 9.41, 5.35], [9.34, 5.68, 4.89], [7.66, 6.07, 6.94], [6.84, 3.44, 5.26], [5.89, 10.39, 9.39], [2.01, 3.95, 10.01], [6.3, 9.19, 6.96], [6.04, 7.94, 1.13], [7.82, 0.98, 7.29], [1.28, 6.86, 0.49], [0.28, 2.94, 1.86], [0.87, 8.56, 8.07], [5.01, 2.17, 6.78], [9.63, 4.38, 10.03], [8.15, 1.67, 10.35], [4.35, 5.31, 5.21], [3.71, 10.02, 7.35], [6.81, 3.8, 0.75], [2.0, 0.69, 9.53], [2.46, 1.51, 5.2], [8.51, 8.74, 5.45], [1.78, 6.41, 5.62], [3.55, 9.61, 0.28]], "O": [[8.02, 6.59, 8.54], [1.88, 4.74, 8.48], [1.56, 3.76, 2.69], [8.4, 0.64, 3.09], [8.0, 4.73, 5.71], [4.67, 8.38, 7.18], [9.61, 0.78, 10.51], [0.45, 1.27, 2.39], [6.77, 2.09, 6.41], [2.21, 0.26, 0.62], [0.86, 6.84, 7.1], [10.45, 9.59, 6.87], [2.82, 7.92, 0.15], [5.3, 9.25, 0.11], [9.24, 6.32, 3.25], [5.19, 3.71, 0.14], [7.19, 2.03, 1.24], [5.11, 1.11, 10.27], [9.2, 8.86, 9.45], [5.72, 0.69, 3.06], [7.53, 7.66, 0.35], [2.21, 9.17, 6.83], [3.34, 10.18, 9.08], [4.25, 6.48, 9.05], [6.72, 8.29, 5.4], [6.28, 8.42, 2.77], [3.12, 0.87, 3.67], [2.91, 2.46, 9.96], [1.06, 9.72, 3.42], [6.76, 8.83, 8.67], [0.74, 7.08, 9.4], [7.03, 2.87, 3.67], [8.16, 3.44, 10.11], [9.48, 9.06, 4.04], [0.42, 5.11, 4.99], [0.96, 0.63, 5.53], [9.77, 5.7, 0.6], [9.96, 4.92, 8.42], [0.44, 3.42, 0.09], [1.22, 1.22, 8.07], [10.09, 9.38, 1.39], [7.85, 10.01, 6.52], [7.4, 0.83, 9.02], [2.75, 5.42, 4.38], [5.89, 6.05, 6.96], [7.4, 5.11, 1.67], [9.44, 1.53, 7.04], [5.07, 3.72, 5.55], [3.63, 9.73, 2.12], [9.49, 3.8, 2.4], [5.45, 0.04, 7.58], [0.8, 9.74, 9.49], [4.83, 2.92, 8.29], [1.05, 7.73, 4.78], [4.58, 9.32, 4.51], [8.87, 7.05, 5.96], [4.95, 6.58, 1.01], [3.41, 6.19, 6.53], [3.67, 1.04, 6.34], [2.04, 3.13, 5.24], [2.53, 5.47, 0.27], [5.14, 6.55, 4.31], [1.01, 7.07, 2.11]], "Si": [[7.12, 1.53, 2.82], [3.77, 6.56, 10.6], [1.63, 4.25, 4.19], [4.56, 6.79, 7.52], [4.41, 10.44, 3.33], [7.87, 7.9, 9.44], [5.64, 8.04, 4.18], [0.16, 0.67, 7.01], [8.97, 5.29, 1.98], [0.69, 5.79, 8.33], [10.05, 9.83, 10.44], [4.58, 2.54, 9.82]]}}, "density": {"method": "The volume that VASP's r²SCAN+rVV10 gave after the learned potential's quench.", "known_error": "It was 4% from the measured density (root mean square) in 45 oxide glasses and dense films.", "g_per_cm3": 2.84}, "thermal_conductivity": {"method": "Calculated by the harmonic theory of Allen and Feldman, in r²SCAN+rVV10 without spin, by our plane-wave PAW DFT code. That relaxed the cell's atoms again at its volume, to 0.003 eV/Å, and found its force constants by perturbation theory, at 500 eV and Γ. They were interpolated to 4×4×4 wavevectors, with the long-ranged forces of the Born charges. A mode's diffusivity sums its couplings to the others by the heat flux, and we gave that sum's delta function a Gaussian's standard deviation of 1.5 meV, which is four spacings of the lower half of the modes. The modes have Bose–Einstein statistics, and the structure is frozen at every temperature. Anharmonicity, the long free paths of sound waves, any electrons' heat and a film's interfaces are left out.", "known_error": "It usually reads low, and it failed its check on films. For about 55 bulk oxide glasses at room temperature, it gave a median 0.8 of the measured value, and 0.65 to 1.1 for eight in ten. About a quarter of those were measured as diffusivities, which we multiplied by our own heat capacities. For 19 oxide and nitride films the median was 0.8 too, but that range was 0.5 to 1.6, and it predicted the changes between one laboratory's films no better than assuming none. In–Zn and In–Ga–Zn oxides read 0.45 to 0.75, and no oxide of Hf or Zr could be checked. Other temperatures are nearly unchecked, and the cold values can be much lower still, as Si₃N₄'s was at 100 K.", "cautions": ["Some of these results are doubtful; see the notes after them."], "at_300_k_w_per_m_k": 1.16, "along_x_y_and_z_at_300_k_w_per_m_k": [1.27, 0.995, 1.22], "by_temperature_w_per_m_k": {"100 K": 0.488, "150 K": 0.736, "200 K": 0.922, "250 K": 1.06, "300 K": 1.16, "400 K": 1.3, "500 K": 1.38, "600 K": 1.43}, "notes_on_the_results": {"cautions": ["In this cell, some interpolated modes away from Γ are imaginary, and are left out."]}}, "dielectric_response": {"method": "Perturbation theory in r²SCAN+rVV10 by our DFT code, on a shifted 2×2×2 mesh, with the ions' part from the harmonic modes at Γ. One soft mode can dominate that part in a cell.", "known_error": "These weren't themselves checked against measurements. In 356 oxide cells both constants were a median 2% above those of a method in VASP, whose static constant erred by about 25% against measured oxides. That one was 1.6 to 1.8 times too high for five of nine films with much La or Zr, and only 0.4 to 0.6 of the four highest measured constants, those of Nb₂O₅, SrTa₂O₆, LaLuO₃ and a bismuth borate.", "electronic_dielectric_constant": 2.58, "static_dielectric_constant": 9.41, "mean_born_charges_e": {"Al": 2.76, "O": -1.73, "Si": 3.1}}, "run_times": ["r²SCAN+rVV10 relaxation, perturbation theory with a field and Allen–Feldman sums in our DFT code (101 atoms): 340 s on 16 vCPUs (AMD EPYC)."]}